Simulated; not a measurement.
{"property": "cleavage", "host": "PdSi", "host_structure": "MnP-type", "plane": "(0 0 1)", "series": ["The cleavage of MnP-type PdSi", "The cleavage of MnP-type crystals on (0 0 1)"], "definition": "The work of separation is the energy to part the crystal at a cut, per unit area, and so is the sum of the two new faces' energies. The rigid one moves the two sides apart with no atom relaxed, and the traction is its slope with the opening. The cut is the one with the lowest relaxed work that was found in the plane's own cell, and the lowest work also counts any wider cell that was searched. Griffith's toughness is the stress intensity at which a sharp mode-I crack on this plane releases the lowest work, by anisotropic elasticity in plane strain. It is given as a range over the directions of the crack's front. It leaves out lattice trapping and plastic flow, so a ductile metal's real toughness is far higher. The z axis is the plane's normal, so a slab's upper face is (0 0 1).", "method": "r²SCAN in VASP 6.6.1 (a patched build), on 24 atoms that are 18.4 Å thick, in a cell of 3.45 × 5.58 Å, with about 12.5 Å of vacuum once they're apart. The learned potential PET-MAD ranked 6 cuts of the plane's own cell, and searched the lowest for other forms, in 130 relaxations from shakes and bursts of heat. It searched 3 doubled cells likewise, for reconstructions and stepped cuts, in 1002 more. r²SCAN then relaxed the starts that are listed, and every value and structure here is DFT's. No atom was added or removed, and a reconstruction of a longer period would be missed. Proposed forms in which a layer peels off were left out, since in a metastable crystal they begin another phase. So were clean faces on which the search's heat or hard shakes had put an atom on another element's site, or sunk one metal below another, which takes diffusion. The slab's middle, with 6 of its atoms, was held as in the crystal. The rest was relaxed on 24 k-points, and the energy is on 72 k-points, with Methfessel–Paxton smearing of 0.2 eV and, where its faces differ, a dipole correction. A relaxation had that only if the slab has a gap and its two vacuum levels differ by over 1 eV. The closed cell has the same points in the plane, and its cut was opened by lengthening its third vector, with fewer points along that as it opens, which can move the curve's tail by up to 3% of the work. All values are from plane waves to 600 eV and the PAW datasets Pd_sv_GW and Si. Stresses were corrected for the basis's Pulay stress. Moments, parallel on each face, were tried on any d elements among the atoms that lose bonds. A magnetic state is given if it's over 4 meV lower, so where moments are just setting in, a traction can be too high by a few per cent of the peak. PBEsol, RPBE and r²SCAN+rVV10 repeated the key energies, and the traction at r²SCAN's peak, as single points on its structures, strained to their own lattices, but for r²SCAN+rVV10, which is on r²SCAN's. The other functionals had the starting moments of r²SCAN's magnetic states, and tried no others. Bader's charges are from critic2. Neighbours are listed out to 2.97 Å, or to 1.22 times the nearest one's distance if that is more, and gaps are those on the k-mesh. There is no spin–orbit coupling, zero-point motion or temperature.", "known_errors": "The main method missed its check against published measurements, most of them taken from abstracts or at second hand: Griffith's toughness was off by 64% (1.3 MPa√m) at the median of 12 measured planes of metallic crystals, and too low in 9, as plastic flow adds to the real one, and the order was right in 60% of the pairs whose measurements differ by over 30%. The plane of lowest toughness was one that is seen to cleave most readily in 36 of 47 crystals. In a sample of planes, a finer k-mesh or a thicker slab moved the work by under 1%, but by 3% where a face reconstructs deeply. Single points in a second code, our DFT code, on the same structures gave most works within 2%, and all within about 4%. With dispersion a slab still attracts its images: twice the vacuum raised such functionals' works by up to 0.013 J/m², which is 3% of a layered crystal's. A harder search of the wider cells was then added wherever a wider form competes, except in metallic elements, but such a plane may have a still lower one. The traction is that of the cut of the lowest rigid work, and on the learned potential another cut's peak is over 10% lower in 4% of planes.", "rigid_work_of_separation_J_per_m2": {"r2SCAN": 3.62, "PBEsol": 3.83, "RPBE": 2.88, "r2SCAN+rVV10": 4.16}, "relaxed_work_of_separation_J_per_m2": {"r2SCAN": 3.4, "PBEsol": 3.64, "RPBE": 2.72, "r2SCAN+rVV10": 3.94}, "relaxed_work_of_separation_in_a_wider_cell_J_per_m2": {"r2SCAN": 2.62, "PBEsol": 3.03, "RPBE": 1.98, "r2SCAN+rVV10": 3.19}, "agreement_on_the_lowest_work": "The methods span 1.21 J/m², or 45% of their mean size.", "peak_traction_GPa": {"r2SCAN": 24.1, "PBEsol": 25.4, "RPBE": 20.7, "r2SCAN+rVV10": 25.4}, "agreement_on_the_traction": "The methods span 4.7 GPa, or 20% of their mean size.", "opening_at_the_peak_r2SCAN_ang": 0.55, "Griffith_toughness_r2SCAN_MPa_sqrt_m": [0.69, 0.79], "stiffness_along_the_normal_r2SCAN_GPa": 258, "cut": {"bonds_broken_in_the_cell": "2 Pd–Si of 2.44 Å, 2 Pd–Si of 2.53 Å, 2 Si–Si of 2.76 Å, 2 Pd–Pd of 2.91 Å", "outermost_atoms": "1 Si on both faces", "gap_between_its_atomic_planes_ang": 0.89, "bonds_broken_per_nm2": 41.5, "rigid_work_per_broken_bond_r2SCAN_eV": 0.54}, "perfect_crystal_r2SCAN": {"space_group": "Pnma (62)", "conventional_cell_to_which_the_indices_refer": {"a_ang": 5.58, "b_ang": 3.454, "c_ang": 6.128}, "atoms": [{"element": "Si", "neighbours_ang": "1 Pd at 2.437, 2 Pd at 2.465, 1 Pd at 2.528, 2 Pd at 2.593, 2 Si at 2.762", "bader_charge_e": 0.67}, {"element": "Pd", "neighbours_ang": "1 Si at 2.437, 2 Si at 2.465, 1 Si at 2.528, 2 Si at 2.593, 2 Pd at 2.882, 2 Pd at 2.911", "bader_charge_e": -0.67}]}, "rigid_opening_r2SCAN": {"columns": ["opening_ang", "energy_J_per_m2", "traction_GPa"], "rows": ["0 | 0.0 | 0.24", "0.15 | 0.114 | 13.5", "0.3 | 0.377 | 20.6", "0.45 | 0.715 | 23.6", "0.55 | 0.955 | 24.1", "0.6 | 1.075 | 23.9", "0.8 | 1.541 | 22.1", "1.05 | 2.052 | 18.7", "1.4 | 2.619 | 13.5", "1.9 | 3.13 | 7.11", "2.6 | 3.428 | 2.36", "3.6 | 3.562 | 0.63", "apart | 3.617 | –"]}, "starts_on_the_coarser_mesh_r2SCAN": [{"start": "the rigid cut", "work_J_per_m2": 3.4, "ended": "as the one given"}, {"start": "the rigid cut", "cut": {"bonds_broken_in_the_cell": "1 Pd–Si of 2.44 Å, 2 Pd–Si of 2.47 Å, 1 Pd–Si of 2.53 Å, 2 Pd–Si of 2.59 Å, 2 Pd–Pd of 2.91 Å", "outermost_atoms": "1 Si on the upper face and 1 Pd on the lower", "gap_between_its_atomic_planes_ang": 0.73}, "work_J_per_m2": 3.6}, {"start": "the rigid cut", "cut": {"bonds_broken_in_the_cell": "4 Pd–Si of 2.47 Å, 2 Pd–Si of 2.53 Å, 2 Pd–Pd of 2.88 Å", "outermost_atoms": "1 Pd on both faces", "gap_between_its_atomic_planes_ang": 0.72}, "work_J_per_m2": 3.71}, {"start": "the potential's lowest", "cut": {"bonds_broken_in_the_cell": "4 Pd–Si of 2.47 Å, 2 Pd–Si of 2.53 Å, 2 Pd–Pd of 2.88 Å", "outermost_atoms": "1 Pd on both faces", "gap_between_its_atomic_planes_ang": 0.72}, "work_J_per_m2": 3.58}, {"start": "a shake of the best", "work_J_per_m2": 3.4}, {"start": "the potential's lowest", "cells": 2, "cut": "another, which is stepped", "work_J_per_m2": 2.62, "ended": "as the one given"}, {"start": "the potential's lowest", "cells": 2, "work_J_per_m2": 2.96}], "relaxed_slab_r2SCAN": {"work_function_eV": 4.71, "outermost_atoms_of_either_face": [{"element": "Si", "depth_ang": 0.0, "moved_outwards_ang": -0.11, "moved_sideways_ang": 0.05, "neighbours_ang": "2 Pd at 2.432, 2 Pd at 2.512", "bader_charge_e": 0.56}, {"element": "Pd", "depth_ang": 0.72, "moved_outwards_ang": -0.1, "moved_sideways_ang": 0.07, "neighbours_ang": "3 Si at 2.417, 2 Si at 2.512, 1 Pd at 2.787, 1 Pd at 2.938", "bader_charge_e": -0.75}, {"element": "Pd", "depth_ang": 1.36, "moved_outwards_ang": -0.02, "moved_sideways_ang": 0.01, "neighbours_ang": "1 Si at 2.402, 2 Si at 2.432, 2 Si at 2.556, 1 Pd at 2.787, 2 Pd at 2.921, 1 Pd at 2.938", "bader_charge_e": -0.7}, {"element": "Si", "depth_ang": 2.01, "moved_outwards_ang": 0.06, "moved_sideways_ang": 0.03, "neighbours_ang": "2 Pd at 2.415, 1 Pd at 2.472, 2 Pd at 2.556, 1 Pd at 2.582, 2 Si at 2.824", "bader_charge_e": 0.7}], "structure": {"cell_ang": [[3.454, 0.0, 0.0], [0.0, 5.58, 0.0], [0.0, 0.0, 30.0]], "atoms_ang": ["Si -2.591 1.759 6.359", "Pd -0.864 0.084 7.082", "Pd -0.864 2.797 7.720", "Si -2.591 4.567 8.364", "Si -0.864 1.006 9.322", "Pd -2.591 2.783 10.076", "Pd -2.591 5.565 10.746", "Si -0.864 3.779 11.492", "Si -2.591 1.800 12.380", "Pd -0.864 0.016 13.106", "Pd -0.864 2.806 13.826", "Si -2.591 4.598 14.554", "Si -0.864 0.982 15.442", "Pd -2.591 2.774 16.170", "Pd -2.591 5.564 16.890", "Si -0.864 3.780 17.616", "Si -2.591 1.801 18.504", "Pd -0.864 0.015 19.250", "Pd -0.864 2.797 19.920", "Si -2.591 4.574 20.674", "Si -0.864 1.013 21.632", "Pd -2.591 2.783 22.276", "Pd -2.591 5.496 22.914", "Si -0.864 3.822 23.637"]}}, "slab_in_the_wider_cell_r2SCAN": {"cell": "6.56 × 6.56 Å at 116°", "sort": "a stepped cut, which shares the atoms otherwise between the sides", "work_function_eV": 4.94, "outermost_atoms_of_either_face": [{"element": "Si", "depth_ang": 0.0, "neighbours_ang": "1 Si at 2.348, 1 Si at 2.509, 2 Pd at 2.570, 2 Pd at 2.677", "bader_charge_e": 0.21}, {"element": "Si", "depth_ang": 0.31, "neighbours_ang": "1 Si at 2.348, 2 Pd at 2.466, 2 Pd at 2.522", "bader_charge_e": 0.34}, {"element": "Pd", "depth_ang": 0.98, "neighbours_ang": "1 Si at 2.389, 2 Si at 2.459, 1 Si at 2.470, 1 Si at 2.572, 1 Pd at 2.836, 1 Pd at 2.972", "bader_charge_e": -0.68}, {"element": "Pd", "depth_ang": 0.99, "neighbours_ang": "1 Si at 2.391, 1 Si at 2.452, 2 Si at 2.470, 1 Si at 2.568, 1 Pd at 2.835, 1 Pd at 2.968", "bader_charge_e": -0.68}, {"element": "Pd", "depth_ang": 1.78, "neighbours_ang": "1 Si at 2.357, 2 Si at 2.487, 1 Si at 2.521, 1 Si at 2.677, 1 Pd at 2.836, 2 Pd at 2.863, 1 Pd at 2.968", "bader_charge_e": -0.55}], "structure": {"cell_ang": [[3.454, -5.58, 0.0], [3.454, 5.58, 0.0], [0.0, 0.0, 31.8]], "atoms_ang": ["Pd -0.856 2.797 11.593", "Pd 2.590 2.803 11.649", "Si -4.317 4.391 6.917", "Si 0.851 4.593 12.376", "Si -0.862 1.138 7.227", "Si 2.593 0.972 13.247", "Pd -2.560 2.791 7.901", "Pd 0.841 2.792 7.903", "Pd -2.660 5.512 8.696", "Pd 0.941 5.510 8.703", "Si -0.861 3.873 9.188", "Si 2.597 3.763 9.346", "Si -2.600 1.793 10.143", "Si 0.882 1.791 10.141", "Pd -0.857 0.014 11.030", "Pd 2.593 0.010 10.925", "Pd -0.864 2.806 17.779", "Pd 2.591 2.806 17.779", "Si -2.573 4.590 12.379", "Si 0.863 4.570 18.493", "Si -0.864 1.010 13.281", "Si 2.573 0.990 19.395", "Pd -2.591 2.774 13.994", "Pd 0.863 2.774 13.994", "Pd -2.591 5.564 14.715", "Pd 0.863 5.564 14.715", "Si -0.864 3.772 15.443", "Si 2.591 3.772 15.443", "Si -2.591 1.808 16.331", "Si 0.863 1.808 16.331", "Pd -0.864 0.016 17.058", "Pd 2.591 0.016 17.058", "Pd -0.842 2.789 23.870", "Pd 2.560 2.789 23.872", "Si -2.593 4.609 18.527", "Si 0.862 4.443 24.546", "Si -0.851 0.988 19.397", "Si 4.317 1.190 24.856", "Pd -2.591 2.778 20.125", "Pd 0.856 2.783 20.180", "Pd -2.593 5.571 20.849", "Pd 0.857 5.566 20.743", "Si -0.882 3.789 21.632", "Si 2.600 3.787 21.630", "Si -2.597 1.818 22.427", "Si 0.861 1.707 22.586", "Pd -0.941 0.071 23.070", "Pd 2.660 0.068 23.078"]}}, "run_times": ["r²SCAN relaxation of the crystal, in VASP (8 atoms): 1,084 s on 32 vCPUs (AMD EPYC).", "a search of cuts and their faces on the learned potential PET-MAD, 2 runs (24 atoms): 371 to 413 s each on 16 vCPUs (AMD EPYC).", "r²SCAN relaxation of a slab, in VASP, 8 runs (24 to 48 atoms): 634 to 5,973 s each on 32 vCPUs (AMD EPYC, Intel Xeon).", "r²SCAN trial of moments, in VASP, 2 runs (24 to 48 atoms): 731 to 2,684 s each on 32 vCPUs (AMD EPYC).", "r²SCAN relaxation of a slab, from a shake, in VASP (24 atoms): 1,110 s on 32 vCPUs (Intel Xeon).", "r²SCAN single point of a slab, in VASP, 7 runs (24 to 48 atoms): 296 to 2,669 s each on 32 vCPUs (AMD EPYC, Intel Xeon).", "r²SCAN single point of the closed cell, in VASP (24 atoms): 684 s on 32 vCPUs (AMD EPYC).", "r²SCAN single point of a partly opened cut, in VASP, 11 runs (24 atoms): 391 to 653 s each on 32 vCPUs (AMD EPYC, Intel Xeon).", "PBEsol relaxation of the crystal, in VASP (8 atoms): 204 s on 32 vCPUs (AMD EPYC).", "PBEsol single point of the closed cell, in VASP (24 atoms): 301 s on 32 vCPUs (AMD EPYC).", "PBEsol single point of a slab, in VASP, 4 runs (24 to 48 atoms): 353 to 2,233 s each on 32 vCPUs (AMD EPYC, Intel Xeon).", "PBEsol single point of a partly opened cut, in VASP (24 atoms): 252 s on 32 vCPUs (Intel Xeon).", "RPBE relaxation of the crystal, in VASP (8 atoms): 256 s on 32 vCPUs (AMD EPYC).", "RPBE single point of the closed cell, in VASP (24 atoms): 261 s on 32 vCPUs (AMD EPYC).", "RPBE single point of a slab, in VASP, 4 runs (24 to 48 atoms): 326 to 2,091 s each on 32 vCPUs (AMD EPYC, Intel Xeon).", "RPBE single point of a partly opened cut, in VASP (24 atoms): 398 s on 32 vCPUs (Intel Xeon).", "r²SCAN+rVV10 single point of the closed cell, in VASP (24 atoms): 399 s on 32 vCPUs (Intel Xeon).", "r²SCAN+rVV10 single point of a slab, in VASP, 4 runs (24 to 48 atoms): 644 to 3,881 s each on 32 vCPUs (AMD EPYC, Intel Xeon).", "r²SCAN+rVV10 single point of a partly opened cut, in VASP (24 atoms): 418 s on 32 vCPUs (AMD EPYC).", "a search of faces in a wider cell on the learned potential PET-MAD, 7 runs (48 atoms): 500 to 1,092 s each on 16 vCPUs (AMD EPYC, Intel Xeon).", "r²SCAN phonons and stiffness of the unstrained crystal, in VASP (32 atoms): 8,674 s on 32 vCPUs (AMD EPYC)."]}